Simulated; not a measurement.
{"reaction": "[TaO(OH)₄(H₂O)]⁻ + C₂H₅NO₂ ⇌ [TaO(C₂H₄NO₂)(OH)₃]⁻ + 2 H₂O", "what": "Exchange of hydroxide, oxide or water for C₂H₅NO₂, to give Ta(V) with 1 × acetohydroxamate, at a net charge of −1", "ligand": {"name": "acetohydroxamate", "as_a_neutral_molecule": "C₂H₅NO₂", "SMILES_without_its_movable_protons,_and_with_its_donors_numbered": "CC(=[O:1])[N-:3][O-:2]"}, "about": "An equilibrium in water at 25 °C and infinite dilution, of the sort that decides what wet etches, cleans and polishes dissolve and keep in solution. A complex here has one central atom, and is given in its lowest form found, with whatever number of bound waters that has. Ions and ligands are crossed to fill series, so many of these species would really precipitate, polymerise or react further, or form too slowly to be seen, and none of that is considered.", "series": ["Exchange of hydroxide, oxide or water for C₂H₅NO₂, to give M(V) with 1 × acetohydroxamate, at a net charge of −1", "Exchange of hydroxide, oxide or water for L, with a charge of 0, to give Ta(V) with 1 × L, at a net charge of −1", "Exchange of hydroxide, oxide or water for C₂H₅NO₂, to give Ta(V) with n × acetohydroxamate, at a net charge of −1", "Exchange of hydroxide, oxide or water for C₂H₅NO₂, to give Ta(V) with 1 × acetohydroxamate, at a net charge of q"], "method": {"solvent": "There are two models of the water, both inside a continuum. The fuller one gives each solute 12 explicit outer waters, beyond any that are bound to its centre. The other has no outer waters. The continuum has no hydrogen bonds, and hydrates small or highly charged ions too weakly, so without outer waters a reaction that neutralises charge is often too favourable by many powers of ten.", "structures": "The learned potential OrbMol-v2, with a cheap continuum and corrections from DFT, searched the number of bound waters, the donors, the protons' places, the shape and the conformation. The lowest forms were then relaxed in B3LYP-D4 by PySCF, in C-PCM water with SMD's radii, with def2-SVP on H to F, def2-TZVP on heavier atoms (less the main groups' f functions), and diffuse functions on N, chalcogens and halogens. They were ranked by their free energy in ωB97M-V, the main method, less 8 kJ/mol for each bound water, which is our estimate of its gain from outer waters. The lowest was given outer waters, as were any close second and any likely form with one or two more bound waters, which may last only among outer ones. The lowest of those was then taken, by that method and the potential's vibrations, or by DFT's own where those were in doubt. It's used in every method. The model with no outer waters uses the form from which that cluster was begun, which needn't be its own lowest. Except under its clusters, a species is described below as it is with no outer waters.", "outer_waters": "The learned potential searched about 250 arrangements of the outer waters on that form, and B3LYP-D4 relaxed the whole of the likeliest cluster in which the solute keeps its protons and ligands. Its vibrations are from one-sided differences of DFT's forces, less the potential's estimate of their anharmonic error. A solute X has the chemical potential of X(H₂O)₁₂, less that of (H₂O)₁₂ at a twelfth of the liquid's concentration. One minimum so stands for the liquid's many arrangements. Bound waters may come off as it relaxes, which leaves more than 12 outer ones, and those further ones are subtracted at water's own chemical potential. The solute's conformation isn't searched again among the waters, so it may keep an inner hydrogen bond that they would really open. A free ligand, or an ion with only water's ligands, usually has the mean of two or three independent searches. Any CCSD(T) value with outer waters is ωB97M-V's, plus what CCSD(T) changes in the reaction without them, in which each proton is for this counted as H₃O⁺ less H₂O. There is none if a species has another form among the waters.", "free_energies": "All methods share the terms for nuclear motion: a rigid rotor with B3LYP-D4's unscaled harmonic vibrations, from differences of its forces, with Grimme's free-rotor entropy for modes under about 100 cm⁻¹. Small imaginary wavenumbers, which waters' nearly free turns often give, count as real. The terms include the spin's multiplicity and the symmetry number, which for a complex and its clusters is that of its donors on the nearest ideal polyhedron, halved if it's chiral and its ligand isn't. A linear complex has the whole molecule's, if that is larger. Other forms, conformers and orbital degeneracy aren't counted. Solutes are at 1 mol/L, and water is the pure liquid.", "stand_ins": "So it searched again, with a closed-shell element standing in for the centre, for the forms and outer waters of [TaO(OH)₄(H₂O)]⁻, and for the forms and outer waters of [TaO(C₂H₄NO₂)(OH)₃]⁻. DFT relaxed both results with the real element, and the second was taken if it was clearly lower or a new form.", "energies": "Final energies are single points by PySCF, in the def2-TZVPD basis with density fitting, in SMD's continuum of water at 25 °C, with SMD18's radii for Br and I and at least 2 Å for each metal. Elements past Kr have def2's scalar-relativistic core potentials, and there is no other relativity, no spin–orbit coupling and no counterpoise correction. The second continuum is C-PCM, with 1.2 times the van der Waals radii (1.32 Å for H, and at least 2.4 Å for metals) and no surface tensions. The values in a vacuum are on the same structures. There most ions with two or more negative charges don't bind their last electrons, which only the basis holds in. CCSD(T) is a composite estimate of its basis limit in a vacuum, with ωB97M-V's solvation energy added: Hartree–Fock in quadruple zeta, MP2's correlation extrapolated from triple and quadruple zeta (both by PySCF), and Psi4's DLPNO-CCSD(T) less its local MP2 in triple zeta, with its normal cut-offs, but for a tight one on pairs and looser ones on triples. The bases are jun-cc-pV(n+d)Z for H, B to F and Al to Cl, cc-pwCVnZ for the d block, and aug-cc-pwCVnZ less its highest diffuse shell for the heavier p block, with core potentials from Cu on. The d block's outer cores and the heavier p block's d shells are correlated, and other cores are frozen. On 14 small reactions of ours, the local approximation was 0.014 eV (0.6% of their mean size) from canonical CCSD(T) on average, and at most 0.04 eV (3%), and bound every complex a little too weakly. The local approximation can err more for a metal's oxo ions than for other species. On seven such reactions it was within 0.04 eV of canonical CCSD(T) for four, and off by 1.0, 2.2 and 2.3 powers of ten for the rest, the last being for HMnO₄'s pKa with no outer waters, which it puts at −2.0 against the canonical −4.3 (about 50% off).", "water": "With outer waters, a water molecule's chemical potential is the step from (H₂O)₁₂ to (H₂O)₁₃, by the means of about 16 searches of each. Without them, it's that of one molecule in the continuum, at 55.34 mol/L.", "properties": "Charges, spins and Wiberg's bond orders are of ωB97M-V's orbitals in SMD, in intrinsic atomic orbitals that are built on the free atoms' Hartree–Fock orbitals. The frontier levels are that calculation's too, where the lowest empty one is often a diffuse state, and the dipole is about the centre of mass.", "tests": "Of 464 species that were searched again with twice the starts, 13 came out over 14 kJ/mol lower with outer waters, which is 2.5 powers of ten in a constant, and 13 as much higher. The largest fall was 25 kJ/mol. Of 925 searches of outer waters on ions that had several, 1 ended over 25 kJ/mol above their middle one, or the lower of two. Such a stray is left out, but wouldn't be noticed in a complex with a ligand, which nearly always has only one. In 189 reactions with no outer waters, ωB97M-V/def2-QZVPPD was 2.9 kJ/mol from the main method on average (4.2% of their free energies' mean size). In 189 reactions with no outer waters, ωB97M-V by Psi4 was 0.9 kJ/mol from the main method on average (1.3% of their free energies' mean size).", "runs": "The runs below include those on rival forms, whose warnings needn't apply to the forms that are used."}, "results": [{"model": "with 12 outer waters", "equation": "[TaO(OH)₄(H₂O)]⁻ + C₂H₅NO₂ ⇌ [TaO(C₂H₄NO₂)(OH)₃]⁻ + 2 H₂O", "known_error": "We found too few measured constants of this sort to check it. As a rough guide, this is the check of our binding constants. Against 553 binding constants that were measured, or follow from measured constants, ωB97M-V's values with 12 outer waters were 2.5 powers of ten off on average (50% of their mean size), with a mean error of +1.8.", "scatter": "Independent searches of one solute's outer waters scatter by about 6 kJ/mol, which here is a standard deviation of about 1.4 in the value.", "log₁₀ K of exchange": {"ωB97M-V": 6.1, "PBE0-D3(BJ)": 8.1, "r²SCAN-D4": 7.0, "CCSD(T)": 7.5}, "agreement": "The 4 methods agree in sign, and span 2.0, or 33% of ωB97M-V's value. They share the structures and the model of the water, whose errors aren't in that spread."}, {"model": "with no outer waters", "equation": "[TaO(OH)₄(H₂O)]⁻ + C₂H₅NO₂ ⇌ [TaO(C₂H₄NO₂)(OH)₃]⁻ + 2 H₂O", "known_error": "We found too few measured constants of this sort to check it. As a rough guide, this is the check of our binding constants. Against 553 binding constants that were measured, or follow from measured constants, ωB97M-V's values with no outer waters were 9.3 powers of ten off on average (185% of their mean size), with a mean error of +9.3.", "log₁₀ K of exchange": {"ωB97M-V": 8.4, "PBE0-D3(BJ)": 8.6, "r²SCAN-D4": 8.5, "LC-ωPBE-D3(BJ)": 8.9, "CCSD(T)": 9.7}, "agreement": "The 5 methods agree in sign, and span 1.3, or 15% of ωB97M-V's value. They share the structures and the model of the water, whose errors aren't in that spread.", "in_another_continuum": {"ωB97M-V in C-PCM": 8.3}}], "free_energy's_parts_kJ_per_mol": {"ωB97M-V energy in a vacuum": -39.3, "ωB97M-V SMD solvation": -5.8, "B3LYP-D4 nuclear motion, with spin and symmetry": -2.6, "total with no outer waters": -47.7, "ωB97M-V change to the model with outer waters": 12.7, "total with 12 outer waters": -35.0}, "species": [{"species": "[TaO(OH)₄(H₂O)]⁻", "spin": "singlet", "coordination_number": 6, "shape": "distorted octahedral", "opposite_each_other": ["H₂O and O", "OH and OH", "OH and OH"], "bonds_to_the_centre": [{"donor": "O", "B3LYP-D4_lengths_Å": [1.787], "ωB97M-V_bond_orders": [1.6]}, {"donor": "OH", "B3LYP-D4_lengths_Å": [1.994, 2.007, 2.034, 2.035], "ωB97M-V_bond_orders": [0.76, 0.73, 0.65, 0.65]}, {"donor": "H₂O", "B3LYP-D4_lengths_Å": [2.523], "ωB97M-V_bond_orders": [0.16]}], "ωB97M-V_charges_e": {"Ta": 1.88, "H₂O": 0.1, "OH, on average": -0.53, "O": -0.88}, "most_positive_proton": {"on": "O", "ωB97M-V_charge_e": 0.424, "B3LYP-D4_bond_length_Å": 0.97}, "ωB97M-V_levels_eV": {"highest filled": -10.027, "lowest empty": 0.773}, "ωB97M-V_dipole_D": 13.28, "ωB97M-V_SMD_solvation_energy_kJ_per_mol": -378.6, "CCSD_T1_diagnostic": 0.0188, "B3LYP-D4_zero_point_energy_kJ_per_mol": 201.5, "symmetry_number": 4, "searched": {"relaxations by the learned potential": 528, "constitutions ranked by DFT": 20, "forms that DFT began to relax": 14}, "other_forms": [{"form": "[Ta(OH)₆]⁻", "spin": "singlet", "shape": "octahedral", "donors": {"OH": 6}, "free_energy_above_it_with_no_outer_waters_kJ_per_mol": {"ωB97M-V": -2.2, "PBE0-D3(BJ)": 0.2, "r²SCAN-D4": -2.7, "LC-ωPBE-D3(BJ)": -3.8}}, {"form": "[TaO(OH)₄]⁻", "spin": "singlet", "shape": "trigonal bipyramidal", "donors": {"OH": 4, "O": 1}, "free_energy_above_it_with_no_outer_waters_kJ_per_mol": {"ωB97M-V": -0.4, "PBE0-D3(BJ)": -6.9, "r²SCAN-D4": -1.3, "LC-ωPBE-D3(BJ)": -3.8}}], "forms_compared_with_outer_waters": {"about": "Each is from its own search, and as DFT left it. Their free energies are by ωB97M-V and the learned potential's vibrations, and are unsure by about 10 kJ/mol. ", "forms": [{"form": "[TaO(OH)₄(H₂O)]⁻", "spin": "singlet", "shape": "octahedral", "donors": {"H₂O": 1, "OH": 4, "O": 1}, "free_energy_kJ_per_mol": 0}, {"form": "[Ta(OH)₆]⁻", "spin": "singlet", "shape": "octahedral", "donors": {"OH": 6}, "free_energy_kJ_per_mol": 18}]}, "its_clusters_with_outer_waters": [{"hydrogen_bonds_given_to_the_outer_waters": 6, "hydrogen_bonds_taken_from_them": 7, "ωB97M-V_charge_on_them_e": -0.27, "B3LYP-D4_bonds_to_the_centre_Å": {"O": [1.789], "OH": [1.971, 2.011, 2.039, 2.081], "H₂O": [2.426]}, "ωB97M-V_chemical_potential_less_that_with_no_outer_waters_kJ_per_mol": -10.8}, {"hydrogen_bonds_given_to_the_outer_waters": 4, "hydrogen_bonds_taken_from_them": 7, "ωB97M-V_charge_on_them_e": -0.29, "B3LYP-D4_bonds_to_the_centre_Å": {"O": [1.802], "OH": [1.969, 2.004, 2.025, 2.089], "H₂O": [2.365]}, "ωB97M-V_chemical_potential_less_that_with_no_outer_waters_kJ_per_mol": -11.0}]}, {"species": "C₂H₅NO₂", "spin": "singlet", "the_ligands'_movable_protons_are_on": {"amide N": 1, "O on N": 1}, "most_positive_proton": {"on": "O", "ωB97M-V_charge_e": 0.414, "B3LYP-D4_bond_length_Å": 0.982}, "ωB97M-V_most_negative_donor's_charge_e": -0.68, "ωB97M-V_levels_eV": {"highest filled": -9.437, "lowest empty": 1.103}, "ωB97M-V_dipole_D": 4.94, "ωB97M-V_SMD_solvation_energy_kJ_per_mol": -39.8, "CCSD_T1_diagnostic": 0.0153, "B3LYP-D4_zero_point_energy_kJ_per_mol": 201.1, "symmetry_number": 1, "searched": {"relaxations by the learned potential": 132, "constitutions ranked by DFT": 3, "forms that DFT began to relax": 4}, "its_clusters_with_outer_waters": [{"hydrogen_bonds_given_to_the_outer_waters": 2, "hydrogen_bonds_taken_from_them": 3, "ωB97M-V_charge_on_them_e": -0.04, "ωB97M-V_chemical_potential_less_that_with_no_outer_waters_kJ_per_mol": 6.0}, {"hydrogen_bonds_given_to_the_outer_waters": 2, "hydrogen_bonds_taken_from_them": 3, "ωB97M-V_charge_on_them_e": 0.0, "ωB97M-V_chemical_potential_less_that_with_no_outer_waters_kJ_per_mol": 9.5}, {"hydrogen_bonds_given_to_the_outer_waters": 2, "hydrogen_bonds_taken_from_them": 3, "ωB97M-V_charge_on_them_e": -0.02, "ωB97M-V_chemical_potential_less_that_with_no_outer_waters_kJ_per_mol": 3.8}]}, {"species": "[TaO(C₂H₄NO₂)(OH)₃]⁻", "spin": "singlet", "coordination_number": 6, "shape": "distorted octahedral", "opposite_each_other": ["O and carbonyl O of C₂H₄NO₂", "O on N of C₂H₄NO₂ and OH", "OH and OH"], "bonds_to_the_centre": [{"donor": "O on N of C₂H₄NO₂", "B3LYP-D4_lengths_Å": [2.118], "ωB97M-V_bond_orders": [0.52]}, {"donor": "carbonyl O of C₂H₄NO₂", "B3LYP-D4_lengths_Å": [2.326], "ωB97M-V_bond_orders": [0.27]}, {"donor": "O", "B3LYP-D4_lengths_Å": [1.788], "ωB97M-V_bond_orders": [1.61]}, {"donor": "OH", "B3LYP-D4_lengths_Å": [2.003, 2.009, 2.01], "ωB97M-V_bond_orders": [0.74, 0.72, 0.7]}], "ωB97M-V_charges_e": {"Ta": 1.86, "C₂H₄NO₂": -0.45, "OH, on average": -0.51, "O": -0.87}, "the_ligands'_movable_protons_are_on": {"amide N": 1}, "most_positive_proton": {"on": "O", "ωB97M-V_charge_e": 0.391, "B3LYP-D4_bond_length_Å": 0.968}, "ωB97M-V_levels_eV": {"highest filled": -8.934, "lowest empty": 0.905}, "ωB97M-V_dipole_D": 15.25, "ωB97M-V_SMD_solvation_energy_kJ_per_mol": -362.7, "CCSD_T1_diagnostic": 0.0197, "B3LYP-D4_zero_point_energy_kJ_per_mol": 285.4, "symmetry_number": 1, "searched": {"relaxations by the learned potential": 352, "constitutions ranked by DFT": 56, "forms that DFT began to relax": 18}, "other_forms": [{"form": "[Ta(C₂H₄NO₂)(OH)₅]⁻", "spin": "singlet", "shape": "pentagonal bipyramidal", "donors": {"carbonyl O of C₂H₄NO₂": 1, "O on N of C₂H₄NO₂": 1, "OH": 5}, "the_ligands'_movable_protons_are_on": {"amide N": 1}, "free_energy_above_it_with_no_outer_waters_kJ_per_mol": {"ωB97M-V": 27.0, "PBE0-D3(BJ)": 33.5, "r²SCAN-D4": 23.9, "LC-ωPBE-D3(BJ)": 31.7}}], "B3LYP-D4_harmonic_wavenumbers_cm⁻¹": "61 90 114 135 155 169 193 195 228 236 251 275 284 310 313 344 429 485 503 505 507 564 602 638 648 660 680 851 997 1026 1040 1138 1324 1372 1415 1432 1560 1617 3047 3132 3159 3571 3818 3821 3822", "B3LYP-D4_atoms_Å": "Ta 0.000 0.000 0.000; C -4.241 -1.034 -1.241; C -2.940 -0.487 -0.752; O -1.842 -1.108 -0.890; N -2.915 0.690 -0.147; O -1.731 1.186 0.293; H -4.422 -2.009 -0.762; H -5.079 -0.357 -1.024; H -4.173 -1.198 -2.327; O 1.201 -1.508 -0.570; O -0.497 -1.085 1.617; O 1.051 1.199 0.808; O 0.159 0.668 -1.881; H -0.319 0.207 -2.585; H -3.739 1.267 0.014; H -1.072 -1.854 1.502; H 1.361 -2.196 0.091", "its_clusters_with_outer_waters": [{"hydrogen_bonds_given_to_the_outer_waters": 4, "hydrogen_bonds_taken_from_them": 6, "ωB97M-V_charge_on_them_e": -0.22, "B3LYP-D4_bonds_to_the_centre_Å": {"O on N of C₂H₄NO₂": [2.129], "carbonyl O of C₂H₄NO₂": [2.316], "O": [1.794], "OH": [1.972, 2.011, 2.016]}, "ωB97M-V_chemical_potential_less_that_with_no_outer_waters_kJ_per_mol": -9.8}], "the_first_cluster's_B3LYP-D4_atoms_Å": "Ta 0.000 0.000 0.000; C -4.293 -0.636 -1.323; C -2.958 -0.184 -0.830; O -1.960 -0.976 -0.754; N -2.787 1.067 -0.461; O -1.560 1.449 -0.007; H -4.651 -1.456 -0.682; H -5.026 0.180 -1.320; H -4.181 -1.030 -2.345; O 1.040 -1.716 -0.188; O -0.670 -0.717 1.755; O 1.148 1.218 0.648; O 0.310 0.254 -1.931; H -0.031 -0.363 -2.617; H -3.524 1.803 -0.480; H -1.063 -1.610 1.835; H 1.153 -2.299 0.598; O -4.698 3.120 -0.436; H -5.601 2.779 -0.524; H -4.639 3.465 0.492; O -2.276 -3.658 -0.632; H -2.267 -2.675 -0.757; H -3.148 -3.956 -0.930; O -1.402 0.705 3.905; H -1.125 0.143 3.127; H -2.190 0.271 4.263; O 1.784 2.346 4.757; H 1.504 2.710 3.879; H 2.631 2.776 4.943; O 0.175 -3.555 -2.027; H 0.527 -2.896 -1.376; H -0.688 -3.808 -1.639; O -1.846 2.892 2.319; H -1.751 2.422 1.455; H -1.774 2.159 2.981; O 1.209 -3.493 1.944; H 1.524 -4.354 1.629; H 0.231 -3.592 2.025; O -1.536 -3.405 1.976; H -1.908 -3.624 1.087; H -2.147 -3.775 2.629; O 0.950 3.312 2.327; H 1.096 2.560 1.694; H -0.029 3.341 2.398; O -0.551 -1.624 -3.828; H -0.323 -2.386 -3.235; H -1.520 -1.621 -3.864; O 3.238 -1.552 -1.813; H 2.454 -1.613 -1.213; H 2.955 -0.937 -2.506; O -4.330 3.959 2.136; H -3.410 3.607 2.268; H -4.251 4.920 2.232"}], "run_times": ["a search by a learned potential (OrbMol-v2, with a cheap continuum), with single points by B3LYP-D4 in C-PCM water in PySCF, 3 runs (3 to 13 atoms): 18 to 87 s each on 8 vCPUs (AMD EPYC).", "relaxation of the likeliest forms by B3LYP-D4 in C-PCM water, in PySCF, 5 runs (13 to 20 atoms): 68 to 477 s each on 8 vCPUs (AMD EPYC, Intel Xeon).", "a search by a learned potential (OrbMol-v2, with a cheap continuum), with single points and forces by B3LYP-D4 in C-PCM water in PySCF, 2 runs (16 to 23 atoms): 181 to 616 s each on 8 vCPUs (AMD EPYC, Intel Xeon).", "a search by a learned potential (OrbMol-v2, with a cheap continuum and a closed-shell stand-in for the centre), with single points by B3LYP-D4 in C-PCM water in PySCF (13 atoms): 87 s on 8 vCPUs (AMD EPYC).", "a search by a learned potential (OrbMol-v2, with a cheap continuum and a closed-shell stand-in for the centre), with single points and forces by B3LYP-D4 in C-PCM water in PySCF, 2 runs (16 to 23 atoms): 122 to 432 s each on 8 vCPUs (AMD EPYC).", "relaxation of the likeliest forms by B3LYP-D4 in C-PCM water, in PySCF, 3 runs (3 to 10 atoms): 17 to 96 s each on 4 vCPUs (AMD EPYC).", "vibrations by B3LYP-D4 in C-PCM water, in PySCF, 3 runs (3 to 10 atoms): 5 to 181 s each on 4 vCPUs (AMD EPYC, Intel Xeon).", "def2-TZVPD single points in PySCF, in four functionals in SMD water, and in ωB97M-V also in C-PCM and a vacuum, 17 runs (3 to 20 atoms): 11 to 775 s each on 4 vCPUs (AMD EPYC, Intel Xeon).", "vibrations by B3LYP-D4 in C-PCM water, in PySCF, 4 runs (13 to 20 atoms): 173 to 386 s each on 16 vCPUs (AMD EPYC, Intel Xeon).", "a search for forms with more bound waters by a learned potential (OrbMol-v2, with a cheap continuum), with single points by B3LYP-D4 in C-PCM water in PySCF, 2 runs (16 to 20 atoms): 44 to 62 s each on 8 vCPUs (AMD EPYC).", "a search of outer waters by a learned potential (OrbMol-v2, with a cheap continuum), 8 runs (46 to 53 atoms): 609 to 1,180 s each on 32 vCPUs (AMD EPYC, Intel Xeon).", "relaxation with outer waters by B3LYP-D4 in C-PCM water, in PySCF, 13 runs (46 to 53 atoms): 311 to 1,377 s each on 16 vCPUs (AMD EPYC, Intel Xeon).", "a search of outer waters by a learned potential (OrbMol-v2, with a cheap continuum), with a closed-shell stand-in for the centre, 5 runs (49 to 53 atoms): 1,105 to 1,327 s each on 32 vCPUs (AMD EPYC).", "def2-TZVPD single points in PySCF, in three functionals in SMD water, 7 runs (46 to 49 atoms): 587 to 1,106 s each on 16 vCPUs (AMD EPYC, Intel Xeon).", "vibrations with outer waters by B3LYP-D4 in C-PCM water, in PySCF, 9 runs (46 to 53 atoms): 1,273 to 2,186 s each on 32 vCPUs (AMD EPYC).", "def2-TZVPD single points in PySCF, in three functionals in SMD water (53 atoms): 909 s on 32 vCPUs (AMD EPYC)."]}